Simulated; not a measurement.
{"formula": "Y2GeBr2", "space_group": "R-3m", "property": "one free layer's structure and bands, and the energy to peel it off the crystal", "method": {"name": "r²SCAN+rVV10, with HSE06 for the gap that is marked so", "program": "dft", "known_error": "In our tests its exfoliation energies lay within the wide scatter of measurements for three crystals and 35% under the one measurement for a fourth, the gaps of 11 monolayers were on average a fifth narrower than tunnelling spectra give on a substrate (which itself narrows them), and the ionisation energies of three dichalcogenides were within 0.15 eV of the usual values on a substrate, so that with the narrow gaps their affinities came out 0.4 to 0.6 eV too large, while wide-gap BN's ionisation energy was 1.5 eV too small. Those tests were all without HSE06."}, "notes": ["The layer's values leave out spin–orbit coupling.", "The shortest contact between the crystal's layers is Br–Br.", "The layer was relaxed with about 14 Å of vacuum between its images, keeping its symmetry, and wasn't tested for distortions or unstable vibrations. Its cell is converged to about 0.3% by its stress, with any steps made between relaxations in fixed cells.", "The space group and the ground state are the bulk crystal's, as are the sizes of the errors in the later notes, though their warnings about the method hold for the layer too."], "caution": "Some of these results are doubtful; see the notes after them.", "values": {"exfoliation_energy_meV_per_Å2": 13.0, "exfoliation_energy_meV_per_atom": 38, "layer_band_gap_eV": 0.39, "layer_gap_is_direct": false, "layer_least_direct_gap_eV": 0.8, "layer_valence_top_at": "Γ", "layer_conduction_bottom_at": "M", "layer_band_gap_hse06_eV": 0.59, "layer_ionisation_energy_eV": 4.64, "layer_electron_affinity_eV": 4.25, "layer_magnetic_order": "none", "layer_thickness_between_outermost_nuclei_Å": 6.69, "layer_strain_when_freed_percent": 0.0, "layer_spacing_in_the_crystal_Å": 9.77, "shortest_contact_between_layers_Å": 3.9}, "structure": {"free_layer": {"layer_group_in_its_standard_setting": "p-3m1", "cell": {"a": 4.116, "b": 4.116, "gamma": 120.0}, "columns": ["element", "x", "y", "height_Å"], "atoms": [["Y", 0.6667, 0.3333, -1.59], ["Y", 0.3333, 0.6667, 1.59], ["Ge", 0.0, 0.0, 0.0], ["Br", 0.3333, 0.6667, -3.345], ["Br", 0.6667, 0.3333, 3.345]], "relaxed_in": "r²SCAN+rVV10"}, "bulk_crystal": {"cell": {"a": 4.116, "c": 29.314}, "sites": [["Y", "6c", 0, 0, 0.3876], ["Ge", "3a", 0, 0, 0], ["Br", "6c", 0, 0, 0.2194]], "relaxed_in": "r²SCAN+rVV10", "starting_structure": "a calculated one, made by putting other elements into a structure from the Materials Project or the Crystallography Open Database and relaxing it with the learned potential PET-OMat"}}, "ground_state": {"method": "r²SCAN+rVV10", "program": "dft", "energy_above_hull_meV_per_atom": 0, "magnetic_order": "none"}, "notes_on_the_results": {"notes": ["Where the edges lie is less sure than the gap, since other valleys may come close.", "In HSE06, by the DFT code, at the same positions and without spin–orbit coupling, the layer's gap is 0.59 eV, indirect by 0.46 eV. The crystal's gap in HSE06 is 0.56 eV.", "The remaining notes are on the crystal's structure and ground state.", "In r²SCAN+rVV10, a gap as narrow as this crystal's is often half the real one, or less."]}, "run_times": {"this_property": ["r²SCAN+rVV10 single point, 6 runs (5 atoms): from 4 s (64 k-points, cell with vacuum) to 11 s (256 k-points) on 4 vCPUs (AMD EPYC), summing to 41 s.", "r²SCAN+rVV10 relaxation in a fixed cell, 2 runs (5 atoms, 64 k-points, cell with vacuum, 4 steps): 9 to 11 s each on 4 vCPUs (AMD EPYC).", "r²SCAN+rVV10 single point with band energies, 2 runs (5 atoms, 64 k-points, cell with vacuum): 10 s (bands at 71 k-points) and 11 s (bands at 33 k-points) on 4 vCPUs (AMD EPYC).", "HSE06 single point with band energies, 2 runs (5 atoms): 14 s (121 k-points, bands at 3 k-points) and 24 s (98 k-points, bands at 2 k-points, cell with vacuum) on 16 vCPUs (AMD EPYC).", "Together these used 16 vCPU-minutes."]}}